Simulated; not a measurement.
{"formula": "Ni2CoO4", "space_group": "Fd-3m", "property": "magnetic ground state among collinear orders", "method": {"name": "r²SCAN+U (U = 2.4 eV on Ni and 2.3 eV on Co)", "program": "dft", "known_error": "On oxides and halides with a U in our tests, it told rightly whether a magnet has a net moment or is an antiferromagnet in 158 of 184, missed measured ordered moments by 0.3 μB on average, and gave an order to 10 of 11 that really have none. Its competing phases and elements may have used any of our builds. Put on one zero, their energies agreed within 0.13 meV per atom in nine of ten, but about one magnetic run in fifty ended in another state."}, "notes": ["The moments are spins alone, and a site's is that within a sphere whose radius is about 0.4 of its atom's shortest bond."], "caution": "Some of these results are doubtful; see the notes after them.", "values": {"magnetic_order": "ferrimagnetic", "kind_of_order_is_decided_in_this_method": true, "net_moment_μB_per_formula_unit": 1.0, "magnetisation_T": 0.17, "site_moments_μB": {"Ni": -1.33, "Co": 2.71, "O": 0.19}, "spin_polarisation_at_fermi_level_percent": -100, "whole_band_gap_of_the_insulating_spin_eV": 3.73, "list_of_orders": [{"order": "the ground state's order (spins opposed in none of the Ni–Ni pairs at 2.90 Å and all of the Co–Ni pairs at 3.41 Å)", "energy_meV_per_magnetic_atom": -93}, {"order": "spins opposed in none of the Ni–Ni pairs at 2.90 Å and half of the Co–Ni pairs at 3.41 Å", "energy_meV_per_magnetic_atom": -43}, {"order": "spins opposed in half of the Ni–Ni pairs at 2.90 Å and 3/4 of the Co–Ni pairs at 3.41 Å", "energy_meV_per_magnetic_atom": -38}, {"order": "parallel spins", "energy_meV_per_magnetic_atom": 0}]}, "structure": {"origin_choice": 2, "cell": {"a": 8.191}, "sites": [["Ni", "16c", 0, 0, 0], ["Co", "8b", 0.375, 0.375, 0.375], ["O", "32e", 0.242, 0.242, 0.242]], "relaxed_in": "r²SCAN+U (U = 2.4 eV on Ni and 2.3 eV on Co)", "starting_structure": "a calculated one from the Materials Project"}, "ground_state": {"method": "r²SCAN+U", "program": "dft", "energy_above_hull_meV_per_atom": 22}, "notes_on_the_results": {"notes": ["By their coarse meshes of k-points, the list's energies can be several meV off.", "The polarisation is averaged over about 0.1 eV, and is negative since it favours the minority spin.", "Spins are parallel out to 2.90 Å, and opposed in all of the Co–Ni pairs at 3.40 Å and in none of the Co–Co pairs at 3.55 Å.", "This is the lowest state found from 12 collinear starts. The list's distances and energies, per Ni or Co atom, are from rougher runs with fewer k-points, on the structure relaxed from parallel spins. With the two compared states relaxed and with the full k-points, this state lies 106 meV per Ni or Co atom below parallel spins. The list leaves out further states, from −10.6 up.", "The Ni and Co ions lie on a symmetry axis and, by a rough count from the net moment, may have their d level partly filled, and no run started from a Jahn–Teller distortion that alternates from ion to ion. So r²SCAN+U could have missed a gap that needs such a distortion, or an order of the orbitals or charges.", "The electrons with a U may settle in several states, and this is the lowest that a search found in this cell.", "It is a half-metal, with its gap in the majority spin.", "The crystal comes out as a metal with its U, which suits insulators: a U favours moments, and an order of charges or orbitals that would open a gap can be missed."]}}